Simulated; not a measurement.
{"formula": "ScCoIn5", "space_group": "P4/mmm", "property": "relaxed structure and formation energy", "method": {"name": "r²SCAN", "program": "dft", "known_error": "On alloys and other crystals with few anions or none in our tests, it missed measured formation enthalpies by 0.05 eV per atom and volumes by 1.5% on average. Its competing phases and elements may have used any of our builds. Put on one zero, their energies agreed within 0.13 meV per atom in nine of ten, but about one magnetic run in fifty ended in another state."}, "notes": ["A learned potential took the relaxation's first steps, and DFT finished it. No distortion of lower symmetry was looked for, except any that an order of spins or orbitals brings, so the crystal may be unstable against one.", "The hull is built from a list of measured and predicted phases of these elements, in the same method. Most of those were relaxed by a learned potential and then loosely by DFT, which in a few left the potential's cell as it was.", "In our tests the cohesive energies of 22 transition metals missed by 0.4 eV per atom on average, and a compound carries its elements' errors in proportion.", "The states at the Fermi level are averaged over about 0.1 eV.", "A label such as In1 counts that element's sites, in the structure's order.", "The formation energy is relative to hcp Sc (ferromagnetic in r²SCAN, unlike the real metal; the moments lower that metal by about 40 meV per Sc atom), ferromagnetic fcc Co (lower in r²SCAN than its usual form) and tetragonal In.", "Our list of phases has no other structure of this formula, so none was compared.", "r²SCAN puts the magnetic metals Cr, Fe and Co too low in energy beside many of their compounds, so one that has been made can seem unstable, most of all where that element is among its competing phases. In our tests, the formation energies of CoSb, Co₂P, Zr₂Co, HfCo₂, FeGe, FeSi and Cr₃Si lay about 0.1 to 0.2 eV per atom above measured ones, but those of Pt's alloys with Cr or Fe (CrPt₃, FePt, FePt₃ and Fe₃Pt) lay about as far below."], "structure": {"cell": {"a": 4.482, "c": 7.296}, "sites": [["Sc", "1a", 0, 0, 0], ["Co", "1b", 0, 0, 0.5], ["In", "1c", 0.5, 0.5, 0], ["In", "4i", 0, 0.5, 0.3019]], "relaxed_in": "r²SCAN", "before_relaxation": {"source": "a calculated one from the Alexandria database", "space_group": "P4/mmm", "cell": {"a": 4.523, "c": 7.34}, "sites": [["Sc", "1a", 0, 0, 0], ["Co", "1b", 0, 0, 0.5], ["In", "1c", 0.5, 0.5, 0], ["In", "4i", 0, 0.5, 0.3007]]}}, "values": {"formation_energy_eV_per_atom": -0.232, "energy_above_hull_meV_per_atom": 2, "cohesive_energy_eV_per_atom": 3.2, "band_gap_eV": 0.0, "states_at_fermi_level_per_eV_per_atom": 0.36, "unenhanced_sommerfeld_coefficient_mJ_per_K2_per_mol_of_atoms": 0.85, "density_g_per_cm3": 7.68, "volume_Å3_per_atom": 20.94, "magnetic_order": "none", "dimensions_of_bonding": 3, "is_polar": false, "nearest_neighbours_Å": {"Co–In": 2.67, "In–In": 2.89, "Sc–In": 3.14}, "neighbours": {"Sc": "12 In (8 at 3.14 and 4 at 3.17 Å) [cuboctahedron]", "Co": "8 In at 2.67 Å [cube]", "In1": "8 In at 3.14 Å and 4 Sc at 3.17 Å [cuboctahedron]", "In2": "2 Co at 2.67 Å, 7 In (1 at 2.89, 2 at 3.14 and 4 at 3.17 Å) and 2 Sc at 3.14 Å"}, "shortest_distances_of_other_pairs_Å": {"Sc–Co": 3.65}, "lowest_mixture_of_other_formulas": [{"formula": "Sc2In9", "space_group": "P-3m1", "share_of_atoms": 0.786, "formation_energy_eV_per_atom": -0.297, "structure_is_from": "our own calculations"}, {"formula": "Co", "share_of_atoms": 0.119}, {"formula": "CoIn3", "space_group": "P4_2/mnm", "share_of_atoms": 0.095, "formation_energy_eV_per_atom": -0.011, "structure_is_from": "the Materials Project"}], "energy_above_that_mixture_meV_per_atom": 2}, "notes_on_the_results": {"notes": ["The relaxed crystal is itself among the listed phases, one built by analogy.", "No lower state came from starting with parallel or opposed spins."]}, "run_times": {"relaxation_and_ground_state": ["The learned potential PET-OMat, first guess at the structure, which DFT may not use (7 atoms): 10 s on 4 vCPUs (AMD EPYC).", "r²SCAN single point, 10 runs: from 7 s (7 atoms, 64 k-points, spin-polarised) to 39 s (14 atoms, 108 k-points, spin-polarised, light settings) on 4 vCPUs (AMD EPYC), summing to 3.2 min.", "r²SCAN relaxation (7 atoms, 256 k-points, 5 steps): 14 s on 4 vCPUs (AMD EPYC).", "r²SCAN single point with band energies (7 atoms, 294 k-points, bands at 160 k-points): 14 s on 4 vCPUs (AMD EPYC).", "Together these used 15 vCPU-minutes."]}}